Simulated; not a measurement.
{"formula": "Nb5VSn2", "space_group": "P-4m2", "property": "magnetocrystalline anisotropy and orbital moments", "method": {"name": "r²SCAN with spin–orbit coupling, in the projected form, by second variation, summed by tetrahedra", "program": "dft", "known_error": "On 20 ferromagnetic metals in our tests, given their measured structures and orders, it had the measured easy direction for 16 and the anisotropy constant within a factor of two for 10, but another order can reverse its sign. r²SCAN has no unique form for spins that can tilt. On 60 random magnets with small cells, in the DFT code but with smearing, older PAW data and coarser k-meshes, the spin–orbit part in its multicollinear form, which we trust less, differed from the projected form's by a median of 21%, and had the other sign for 6. In the projected form, second variation came within 10% of self-consistent runs for 56 of the 58 of those that had both."}, "notes": ["In the calculated order, spins are opposed in all of the V–V pairs at 5.25 Å and in none at 5.30 Å. The real crystal's pattern can be another.", "The anisotropy is for 0 K, and includes the dipolar energy. We haven't tested the orbital moments against measurements.", "An element's sites are numbered as they come in the structure.", "The remaining notes are on the crystal's structure and ground state.", "r²SCAN can give a metal moments that are too large, or that the real one lacks, and can choose the wrong order."], "values": {"anisotropy_constant_MJ_per_m3": -0.32, "anisotropy_energy_meV_per_magnetic_atom": -0.29, "easy_plane_at_right_angles_to": "c", "direction_is_clear_of_the_k_point_error": true, "orbital_moments_μB": {"spins along c": {"Nb1": -0.005, "V": -0.036}, "spins along a": {"Nb1": -0.01, "V": -0.05}}}, "structure": {"cell": {"a": 5.251, "c": 5.297}, "sites": [["Nb", "1a", 0, 0, 0], ["Nb", "4k", 0.2478, 0.5, 0.2421], ["V", "1d", 0, 0, 0.5], ["Sn", "2g", 0, 0.5, 0.7424]], "relaxed_in": "r²SCAN", "starting_structure": "a calculated one from the Open Quantum Materials Database"}, "ground_state": {"method": "r²SCAN", "program": "dft", "energy_above_hull_meV_per_atom": 17, "magnetic_order": "antiferromagnetic"}, "notes_on_the_results": {"notes": ["Spin–orbit coupling is added to the collinear state by second variation. In r²SCAN the spin moments within atomic spheres are Nb1 ±0.20, V ±1.57 μB.", "The spins lie in the plane at right angles to c. Along c they cost 0.291 meV per magnetic atom more, so K = −0.319 MJ/m³, to within about 0.023 from the k-points and how they are summed.", "In meV per magnetic atom, the energy along a less that along c is made of −0.246 from spin–orbit coupling in second variation with smearing, −0.042 from removing the smearing and −0.004 from the dipolar fields between the atoms (without a sample's shape). Half the change in each element's spin–orbit energy is Nb −0.158, V −0.071, Sn −0.025. That splits what two elements cause together equally between them, and would add up to the first part if second order were exact.", "Orbital moments are means over a site's atoms, projected on orthogonalised (Löwdin) atomic orbitals, in second variation, and positive where parallel to the atom's spin.", "The dipolar part is summed over the spin density of the run without spin–orbit coupling. It leaves out each atom's field on itself, taking an atom to be all the points that lie nearest to it. With touching spheres as the atoms, it would be −0.006 meV per magnetic atom, in place of −0.004.", "In its projected form, r²SCAN sees the spin density only along the direction that is being tested, so a tilt of the spins away from that direction has no exchange field.", "The finest k-mesh has 1,400 points. The directions' energies are summed on it by tetrahedra, which have no smearing but converge more slowly with the k-mesh. The density, the spin and orbital moments and the elements' shares have a Gaussian smearing of 0.1 eV. The PAW data and the cutoff, of 429 eV, are the defaults of the DFT code."]}, "run_times": {"this_property": ["r²SCAN single point (16 atoms, 175 k-points, spin-polarised): 22 s on 8 vCPUs (Intel Xeon).", "NumPy and SciPy, dipolar sum over the spin density: 6 s on 8 vCPUs (Intel Xeon).", "r²SCAN single point with force-theorem magnetic anisotropy, continued from the converged state (16 atoms, 175 k-points, 1,400-point k-mesh for the non-self-consistent bands, spin-polarised): 4.2 min on 8 vCPUs (Intel Xeon).", "Together these used 38 vCPU-minutes."]}}